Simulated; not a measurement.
{"formula": "RbKAs3", "space_group": "Fmmm", "property": "effective masses", "method": {"name": "r²SCAN+rVV10 without spin–orbit coupling or phonons, as the bare bands' conductivity masses, averaged over each edge's carriers at 300 K", "program": "The DFT code and BoltzTraP2 26.3.1", "known_error": "In our tests against HSE06 with spin–orbit coupling, r²SCAN's mean masses were 8% off for the electrons of 12 semiconductors and 13% off for the holes of nine, which were mostly too light."}, "notes": ["A carrier's mass is the harmonic mean over directions.", "The distance to the next band is the least at one k-point, among the states within 0.1 eV of the edge.", "Coordinates of k are in the reciprocal axes of the conventional cell."], "caution": "Some of these results are doubtful; see the notes after them.", "structure": {"cell": {"a": 8.598, "b": 9.904, "c": 15.376}, "sites": [["Rb", "8f", 0.25, 0.25, 0.25], ["K", "8h", 0, 0.247, 0], ["As", "8i", 0, 0, 0.3457], ["As", "16n", 0.2421, 0, 0.4224]], "relaxed_in": "r²SCAN+rVV10", "starting_structure": "a calculated one, made by putting other elements into a structure from the Materials Project or the Crystallography Open Database and relaxing it with the learned potential PET-OMat"}, "values": {"electron_mass_mₑ": 0.65, "electron_masses_by_direction_mₑ": {"along a": 0.3, "along c": 1.2, "along b": 2.2}, "electron_density_of_states_mass_mₑ": 1.8, "effective_density_of_conduction_states_at_300_K_per_cm3": 5.9e+19, "conduction_bottom_at": "near k = (0, 0, 0.5)", "distance_to_the_next_conduction_band_eV": 0.05, "hole_mass_mₑ": 0.54, "hole_masses_by_direction_mₑ": {"along b": 0.39, "along a": 0.45, "along c": 1.4}, "hole_density_of_states_mass_mₑ": 0.57, "effective_density_of_valence_states_at_300_K_per_cm3": 1.1e+19, "valence_top_at": "zone-boundary point k = (0, 1, 0)", "distance_to_the_next_valence_band_eV": 0.8}, "ground_state": {"method": "r²SCAN+rVV10", "program": "dft", "energy_above_hull_meV_per_atom": 1, "magnetic_order": "none"}, "notes_on_the_results": {"notes": ["HSE06 puts the conduction bottom at zone-boundary point k = (0, 1, 0), so the electrons' masses may differ from these.", "The remaining notes are on the crystal's structure and ground state.", "At its size, the gap in r²SCAN+rVV10 is typically 20 to 40% too narrow, by our tests, and can be under half the real one."]}, "run_times": {"this_property": ["r²SCAN+rVV10 single point with band energies, 6 runs (10 atoms, 75 k-points): from 5 s (bands at 40 k-points) to 16 s (bands at 320 k-points) on 16 vCPUs (AMD EPYC), summing to 80 s.", "r²SCAN+rVV10 single point with band energies (10 atoms, 75 k-points, bands at 1 k-point): 9 s on 4 vCPUs (AMD EPYC).", "BoltzTraP2, band interpolation and Boltzmann transport (10 atoms, 4 bands, 750 irreducible k-points): 19 s on 4 vCPUs (Intel Xeon).", "Together these used 23 vCPU-minutes."]}}